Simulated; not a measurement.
{"material": "amorphous SiO₂/largely crystalline HfO₂ with an oxide layer of 75% Sm and 25% P", "family": "dipole layers between amorphous silica and largely crystalline hafnia", "design": {"dopant": "Sm", "codopant": "P", "share": 25}, "added_cations_1e14_per_cm2": {"P": 1.81, "Sm": 5.44}, "method": "Learned potentials made this structure. NEP89 quenched the two films, and PET-MAD relaxed them, and then, with every mass set to 25 u, melted the middle of the stack at 5000 K, held it at 3200 K for 4.5 ps, cooled it to 1400 K in 9 ps and then to 100 K, and relaxed it. r²SCAN in our DFT code at 500 eV (PAW, Γ point, dipole correction) then relaxed it for up to 12 steps, towards 0.12 eV/Å. Atoms tagged 0 stayed where the potentials put them, and those tagged 2 moved as one body. The undoped stacks' and crystalline oxides' values were calculated beforehand in our DFT code, with the same PAW files. A threshold shift is the vacuum step of a blank, which is the same stack with a layer of HfO₂, less this stack's. The learned potential is poor for open 4f shells, so it melted Y in place of Sm, and only the DFT relaxation tells the two apart. There Sm is trivalent, with its 4f electrons held in the core, so their levels are left out of the gap. In trials with P alone, no chain of bonds joined the silica to the hafnia in 3 of 16 cells. The shift of such a cell is that of two separate faces with the oxide between them, and not of a bonded gate stack.", "check_against_measurements": "This method missed its check: for six elements, differences between mean shifts were 0.32 V off, where 0.25 was allowed and predicting no change gives 0.44. That supports a large change's direction, and not its size. The other quantities are unchecked. No measured shift was compared for P. No measured shift was compared for Sm.", "limits": "There is no silicon channel, gate metal or fixed charge, and the layer was put at the interface by hand. The potentials have no explicit long-range electrostatics. PET-MAD's energies favour large dipoles more than r²SCAN's do, so it probably exaggerates differences between layers. The slab's free faces can set its gap. The melt's height is fixed by an assumed volume for each oxide, which the added thickness mostly repeats.", "note": "This is one small glass. Its step scatters from glass to glass by 0.6 to 1.2 V, depending on the layer, so only the mean of many is a prediction. A state's shares are as our DFT code divides it among the atoms, and another division would give other shares.", "caution": "Some of these results are doubtful; see the notes after them.", "zero_of_the_shifts": "The blank only adds HfO₂ to HfO₂, which should shift nothing, yet its vacuum step lies 0.26 ± 0.05 V from that of the stack with no layer, for an unknown cause. So the zero of these shifts is unsure by about that much, and those from the blank were mostly more negative than the measured ones.", "threshold_shift_of_all_cells_V": {"mean": -0.531, "standard_error": 0.08, "cells": 126, "mean_from_the_stack_with_no_layer": -0.278}, "r2SCAN": {"vacuum_step_hafnia_less_silica_eV": -1.848, "slab_gap_eV": 4.147, "highest_filled_state_shares": {"Si": 0.0, "O": 0.94, "Hf": 0.04, "Sm": 0.02, "P": 0.0}, "lowest_empty_state_shares": {"Si": 0.0, "O": 0.41, "Hf": 0.31, "Sm": 0.26, "P": 0.01}, "threshold_shift_V": 0.07, "largest_force_left_eV_per_angstrom": 0.105, "dopants": {"P": {"effective_coordination_number": 3.89, "oxygen_bond_angstrom": 1.535, "share_of_its_oxygens_on_Si": 0.12, "share_of_its_oxygens_on_Hf": 0.38}, "Sm": {"effective_coordination_number": 5.29, "oxygen_bond_angstrom": 2.311, "share_of_its_oxygens_on_Si": 0.25, "share_of_its_oxygens_on_Hf": 0.54}}, "Si_O_Si_bridges": 45, "oxygens_on_one_Si": 6, "O_O_bonds": 0}, "structure_from_the_learned_potentials": {"cell_angstrom": [10.5, 10.5, 30.0], "elements": "Si O O Si O O O O O O O O O O Si O O O O Si O Si O Si O O O Si O O Si O Si Si O O O O O Si O O Si Si Si Si Si O O O O O O Si Si O O O Si Si Si Si O O O O O O Si Si O O O O O Hf O O Hf Hf O O O Hf Hf O Hf O Hf O O Hf O O O O O O O O O O Hf Hf O Hf O Hf Hf Hf O O Hf O O O O O O O O Hf O O O O O O Hf O O Hf O Hf Hf O Hf O Hf Hf Hf O O O Sm Sm Sm O O P O O O Sm O Sm O O O O O O O O P Sm", "tags": "0110000011001011011111110101001001100110111010111110011011000011000001101222211212122212221112222212212111211111211122111211212112221111222121221111111111111111111111", "positions_angstrom": [[5.218, 5.362, 8.141], [1.08, 6.3, 11.89], [7.691, 3.882, 9.378], [4.324, 3.213, 6.252], [1.137, 1.319, 6.068], [6.629, 0.207, 6.27], [0.399, 10.289, 8.222], [4.559, 6.758, 7.582], [1.458, 4.974, 9.666], [4.431, 1.53, 15.46], [2.836, 3.386, 5.61], [2.194, 7.564, 6.798], [0.822, 7.826, 9.878], [7.838, 1.337, 8.387], [1.11, 3.392, 9.313], [9.554, 5.732, 10.201], [4.456, 1.588, 6.38], [9.238, 9.322, 10.13], [5.493, 8.161, 9.983], [10.43, 1.92, 11.559], [5.435, 5.52, 9.703], [4.694, 9.516, 9.522], [5.388, 1.119, 12.994], [5.963, 0.741, 11.504], [0.028, 6.51, 5.649], [10.156, 0.372, 11.992], [10.154, 7.907, 7.803], [0.607, 6.267, 10.343], [5.563, 3.87, 5.376], [4.366, 4.037, 7.674], [1.891, 3.232, 13.55], [4.326, 9.26, 6.429], [7.028, 4.199, 6.078], [9.101, 4.617, 9.102], [8.733, 8.854, 12.94], [3.38, 8.829, 8.794], [7.637, 2.713, 6.286], [4.698, 10.405, 10.881], [3.636, 9.836, 14.042], [1.472, 2.885, 6.346], [3.633, 6.516, 11.211], [5.124, 7.799, 14.902], [3.67, 8.266, 14.511], [0.607, 7.782, 6.479], [2.603, 6.093, 12.384], [0.201, 0.11, 6.6], [8.885, 9.826, 11.684], [6.148, 6.567, 12.02], [0.45, 2.804, 12.857], [7.364, 10.445, 11.561], [2.94, 7.13, 13.595], [1.792, 2.91, 7.938], [9.182, 0.542, 6.289], [5.206, 6.732, 10.764], [7.75, 2.289, 9.768], [9.522, 5.233, 7.699], [6.343, 2.005, 10.551], [1.183, 2.284, 10.52], [10.381, 8.952, 9.035], [7.81, 1.194, 6.786], [5.103, 0.162, 6.822], [3.623, 8.076, 7.368], [10.045, 3.311, 8.99], [8.943, 2.214, 10.912], [5.194, 0.178, 8.43], [0.514, 9.245, 5.765], [6.644, 5.122, 7.373], [0.252, 3.848, 5.873], [9.777, 5.136, 6.112], [4.087, 0.926, 13.952], [2.653, 4.52, 12.86], [8.309, 4.967, 5.39], [8.45, 1.836, 18.496], [5.465, 8.486, 22.8], [5.466, 5.767, 22.615], [1.968, 7.021, 24.197], [1.967, 5.768, 22.615], [5.427, 2.158, 18.77], [8.99, 6.054, 20.549], [5.463, 1.766, 24.188], [3.693, 7.182, 20.849], [3.713, 0.473, 24.553], [3.758, 9.879, 20.97], [7.214, 9.604, 23.086], [0.215, 4.358, 23.103], [1.962, 3.241, 22.806], [3.718, 8.598, 19.402], [7.211, 2.913, 24.623], [8.962, 1.766, 24.191], [8.964, 3.244, 22.81], [9.083, 7.436, 18.983], [3.758, 3.373, 19.293], [7.225, 1.935, 20.675], [7.214, 8.168, 24.619], [1.958, 0.517, 22.602], [8.968, 5.772, 22.621], [8.961, 0.519, 22.602], [1.966, 8.488, 22.799], [2.038, 9.841, 19.049], [0.212, 2.912, 24.624], [5.463, 0.515, 22.601], [7.071, 3.946, 17.12], [3.714, 4.356, 23.095], [1.931, 0.814, 20.428], [0.139, 1.871, 20.421], [5.451, 6.038, 20.545], [3.716, 8.169, 24.618], [1.981, 5.992, 20.54], [7.07, 3.449, 19.212], [5.395, 3.266, 16.22], [7.177, 7.132, 20.566], [5.292, 7.343, 18.868], [5.465, 7.02, 24.198], [2.125, 4.717, 18.939], [3.676, 4.614, 20.979], [3.731, 1.87, 20.704], [7.211, 0.471, 24.558], [3.718, 5.724, 24.57], [5.382, 9.851, 18.944], [0.143, 9.851, 20.903], [0.419, 8.728, 14.679], [3.715, 9.604, 23.082], [8.766, 4.683, 19.04], [3.682, 3.754, 17.117], [7.216, 5.724, 24.576], [0.326, 7.184, 20.725], [8.966, 8.49, 22.808], [2.108, 7.293, 18.798], [8.938, 0.747, 20.507], [5.465, 3.24, 22.804], [0.223, 5.725, 24.578], [1.961, 1.766, 24.19], [8.253, 6.565, 15.02], [5.492, 0.764, 20.409], [7.004, 8.455, 18.948], [0.228, 4.68, 20.908], [0.216, 9.606, 23.084], [0.21, 0.471, 24.559], [8.968, 7.023, 24.204], [0.354, 8.544, 19.208], [7.214, 4.358, 23.1], [2.18, 2.108, 18.72], [3.712, 2.914, 24.619], [0.219, 8.169, 24.617], [6.336, 6.237, 14.06], [2.091, 5.646, 16.918], [2.218, 1.904, 16.483], [7.175, 4.638, 20.985], [0.391, 8.346, 17.072], [1.235, 8.939, 15.923], [5.417, 4.662, 19.106], [7.555, 8.091, 17.109], [1.694, 10.357, 16.141], [0.205, 3.53, 18.911], [9.54, 10.27, 18.612], [8.722, 8.719, 15.071], [2.822, 1.851, 13.477], [5.42, 4.429, 14.768], [0.004, 1.795, 17.226], [8.638, 0.313, 16.312], [7.348, 9.859, 20.685], [1.733, 3.57, 15.134], [0.133, 5.14, 17.144], [2.602, 8.072, 15.87], [9.286, 0.914, 17.52], [8.563, 5.926, 17.067]]}, "structure_after_r2SCAN": {"cell_angstrom": [10.5, 10.5, 30.0], "elements": "Si O O Si O O O O O O O O O O Si O O O O Si O Si O Si O O O Si O O Si O Si Si O O O O O Si O O Si Si Si Si Si O O O O O O Si Si O O O Si Si Si Si O O O O O O Si Si O O O O O Hf O O Hf Hf O O O Hf Hf O Hf O Hf O O Hf O O O O O O O O O O Hf Hf O Hf O Hf Hf Hf O O Hf O O O O O O O O Hf O O O O O O Hf O O Hf O Hf Hf O Hf O Hf Hf Hf O O O Sm Sm Sm O O P O O O Sm O Sm O O O O O O O O P Sm", "tags": "0110000011001011011111110101001001100110111010111110011011000011000001101222211212122212221112222212212111211111211122111211212112221111222121221111111111111111111111", "positions_angstrom": [[5.218, 5.362, 8.141], [1.163, 6.267, 11.901], [7.72, 3.891, 9.402], [4.324, 3.213, 6.252], [1.137, 1.319, 6.068], [6.629, 0.207, 6.27], [0.399, 10.289, 8.222], [4.559, 6.758, 7.582], [1.482, 4.984, 9.666], [4.646, 1.296, 15.431], [2.836, 3.386, 5.61], [2.194, 7.564, 6.798], [0.814, 7.84, 9.908], [7.838, 1.337, 8.387], [1.132, 3.401, 9.31], [9.587, 5.734, 10.227], [4.456, 1.588, 6.38], [9.196, 9.316, 10.056], [5.534, 8.168, 9.896], [10.479, 1.882, 11.528], [5.456, 5.501, 9.696], [4.702, 9.515, 9.497], [5.476, 1.081, 12.955], [6.009, 0.711, 11.457], [0.028, 6.51, 5.649], [10.199, 0.327, 11.915], [10.154, 7.907, 7.803], [0.638, 6.273, 10.362], [5.563, 3.87, 5.376], [4.366, 4.037, 7.674], [2.028, 3.16, 13.468], [4.326, 9.26, 6.429], [7.028, 4.199, 6.078], [9.123, 4.633, 9.112], [8.819, 8.765, 12.81], [3.38, 8.829, 8.794], [7.637, 2.713, 6.286], [4.726, 10.38, 10.871], [3.818, 9.666, 13.945], [1.472, 2.885, 6.346], [3.678, 6.551, 11.152], [5.311, 7.614, 14.848], [3.868, 8.1, 14.448], [0.607, 7.782, 6.479], [2.704, 5.998, 12.312], [0.201, 0.11, 6.6], [8.916, 9.794, 11.61], [6.225, 6.636, 11.922], [0.561, 2.708, 12.851], [7.405, 10.422, 11.536], [3.118, 6.897, 13.612], [1.792, 2.91, 7.938], [9.182, 0.542, 6.289], [5.248, 6.76, 10.696], [7.788, 2.292, 9.763], [9.522, 5.233, 7.699], [6.381, 1.997, 10.544], [1.219, 2.268, 10.492], [10.381, 8.952, 9.035], [7.81, 1.194, 6.786], [5.103, 0.162, 6.822], [3.623, 8.076, 7.368], [10.064, 3.326, 9.012], [8.978, 2.216, 10.929], [5.194, 0.178, 8.43], [0.514, 9.245, 5.765], [6.644, 5.122, 7.373], [0.252, 3.848, 5.873], [9.777, 5.136, 6.112], [4.223, 0.775, 13.924], [2.776, 4.385, 12.66], [8.309, 4.967, 5.39], [8.727, 1.786, 18.45], [5.705, 8.397, 22.694], [5.706, 5.678, 22.51], [2.208, 6.933, 24.092], [2.207, 5.679, 22.51], [5.68, 2.053, 18.657], [9.231, 6.0, 20.458], [5.703, 1.677, 24.083], [3.925, 7.097, 20.75], [3.953, 0.384, 24.448], [3.997, 9.79, 20.862], [7.454, 9.515, 22.98], [0.455, 4.27, 22.997], [2.202, 3.152, 22.701], [3.949, 8.502, 19.297], [7.451, 2.825, 24.517], [9.202, 1.677, 24.086], [9.204, 3.156, 22.705], [9.299, 7.393, 18.906], [4.0, 3.28, 19.189], [7.46, 1.841, 20.592], [7.454, 8.079, 24.514], [2.198, 0.429, 22.496], [9.208, 5.684, 22.516], [9.201, 0.43, 22.497], [2.206, 8.399, 22.693], [2.27, 9.761, 18.952], [0.452, 2.824, 24.519], [5.703, 0.426, 22.496], [7.324, 3.802, 17.041], [3.954, 4.267, 22.99], [2.183, 0.718, 20.334], [0.388, 1.753, 20.382], [5.68, 5.944, 20.442], [3.956, 8.081, 24.512], [2.225, 5.902, 20.421], [7.308, 3.362, 19.143], [5.68, 3.024, 16.17], [7.404, 7.04, 20.471], [5.521, 7.242, 18.771], [5.705, 6.931, 24.092], [2.416, 4.643, 18.808], [3.916, 4.521, 20.876], [3.987, 1.784, 20.604], [7.451, 0.383, 24.453], [3.958, 5.636, 24.465], [5.617, 9.764, 18.836], [0.366, 9.738, 20.792], [0.69, 8.619, 14.528], [3.955, 9.516, 22.976], [8.973, 4.621, 18.983], [3.967, 3.601, 17.001], [7.456, 5.636, 24.47], [0.567, 7.095, 20.617], [9.206, 8.402, 22.702], [2.327, 7.232, 18.71], [9.189, 0.651, 20.415], [5.705, 3.152, 22.698], [0.463, 5.637, 24.473], [2.201, 1.677, 24.084], [8.512, 6.473, 14.856], [5.735, 0.67, 20.302], [7.227, 8.364, 18.853], [0.481, 4.605, 20.816], [0.456, 9.518, 22.978], [0.45, 0.383, 24.453], [9.208, 6.934, 24.098], [0.593, 8.449, 19.095], [7.454, 4.27, 22.995], [2.416, 2.009, 18.642], [3.952, 2.825, 24.514], [0.459, 8.08, 24.512], [6.568, 6.019, 13.923], [2.394, 5.506, 16.646], [2.433, 1.818, 16.343], [7.39, 4.547, 20.899], [0.56, 8.219, 16.929], [1.446, 8.809, 15.81], [5.657, 4.567, 19.0], [7.745, 8.002, 17.014], [1.898, 10.211, 16.071], [0.434, 3.435, 18.8], [9.778, 10.194, 18.482], [8.917, 8.67, 14.979], [2.918, 1.729, 13.562], [5.667, 4.129, 14.68], [0.197, 1.684, 17.056], [8.72, 0.303, 16.261], [7.59, 9.77, 20.578], [1.932, 3.628, 15.022], [0.383, 5.043, 17.038], [2.814, 7.946, 15.81], [9.478, 0.847, 17.426], [8.775, 5.821, 16.944]]}, "notes_on_the_results": {"known_limit": "Where our DFT code holds a lanthanide's 4f shell in the core, it uses pslibrary's PAW files with an added f projector. That projector was set by agreement with VASP, so a repeat in VASP isn't wholly independent. "}, "run_times": ["melt and quench of 2 cells with the learned potential PET-MAD, 64 runs (166 atoms): 2,978 to 6,451 s each on 4 vCPUs (AMD EPYC, Intel Xeon).", "r²SCAN relaxation in our DFT code, 128 runs (166 atoms): 169 to 1,270 s each on 16 vCPUs (AMD EPYC, Intel Xeon).", "HSE06 single point in our DFT code, 3 runs (166 atoms): 434 to 578 s each on 16 vCPUs (AMD EPYC)."]}